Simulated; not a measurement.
{"formula": "In5S5Br", "space_group": "Pmn2_1", "property": "piezoelectric response", "method": {"name": "r²SCAN, from the Berry phases and stresses of strained cells, the Born charges and the vibrations at Γ, at 0 K", "program": "dft", "known_error": "In our tests of r²SCAN on three crystals like wurtzite, d₃₃ was 2 to 20% from the measured one, and a soft crystal's coefficients, or those whose electrons' and atoms' parts largely cancel, can be much further off."}, "notes": ["The coefficients are the independent ones of one domain, in Voigt's notation, with x along a and y in the plane of a and b. e is for a held strain, and d for a free crystal. Both change sign in the inverted crystal.", "The remaining notes are on the crystal's structure and ground state.", "The gap in r²SCAN is typically 20 to 30% too narrow, by our tests."], "caution": "Some of these results are doubtful; see the notes after them.", "values": {"largest_longitudinal_e_C_per_m2": 0.29, "largest_longitudinal_d_pC_per_N": 6.6, "largest_shear_d_pC_per_N": 6.1, "size_of_hydrostatic_d_pC_per_N": 7.6, "largest_longitudinal_g_mV_m_per_N": 39.2, "largest_thickness_coupling_k2_percent": 1.3, "largest_shear_thickness_coupling_k2_percent": 0.5, "largest_clamped_film_e31f_C_per_m2": 0.17, "largest_harvesting_figure_GPa": 0.16, "e_C_per_m2": {"e15": -0.04, "e24": 0.03, "e31": -0.1, "e32": -0.32, "e33": -0.29}, "d_pC_per_N": {"d15": -1.7, "d24": 1.8, "d31": 1.7, "d32": -2.7, "d33": -6.6}, "elastic_constants_GPa": {"C11": 81.9, "C12": 23.2, "C13": 27.3, "C22": 67.9, "C23": 27.2, "C33": 40.3, "C44": 17.2, "C55": 26.8, "C66": 19.4}}, "structure": {"cell": {"a": 3.954, "b": 9.14, "c": 15.134}, "sites": [["In", "2a", 0, 0.0232, 0], ["In", "2a", 0, 0.3165, 0.0474], ["In", "2a", 0, 0.3822, 0.646], ["In", "2a", 0, 0.6324, 0.8492], ["In", "2a", 0, 0.8969, 0.271], ["S", "2a", 0, 0.0638, 0.4078], ["S", "2a", 0, 0.27, 0.807], ["S", "2a", 0, 0.4434, 0.1973], ["S", "2a", 0, 0.5267, 0.4968], ["S", "2a", 0, 0.8037, 0.1067], ["Br", "2a", 0, 0.8998, 0.7054]], "relaxed_in": "r²SCAN", "starting_structure": "a measured one from the Crystallography Open Database"}, "ground_state": {"method": "r²SCAN", "program": "dft", "energy_above_hull_meV_per_atom": 6, "magnetic_order": "none"}, "notes_on_the_results": {"notes": ["The longitudinal e is largest in size along c, at −0.29 C/m². Of that, +0.03 comes from the electrons with the atoms held, and −0.32 from the atoms' shifts, to which the vibration at 89 cm⁻¹ (52% In and 39% Br, by kinetic energy) gives −0.29.", "A plate's most nearly longitudinal thickness vibration has a coupling k² of up to 1.3%, with the plate's normal along c. Along it, the static permittivity with the cell held is 18.7, and the stiffness against stretching is 40 GPa. A shear thickness vibration's k² is up to 0.5%, with the normal along (x, y, z) = (0.40, 0.00, 0.92). Its motion is along (x, y, z) = (0.73, 0.00, −0.68), with an e of 0.13 C/m² in size and a stiffness at zero field of 17.0 GPa. The static permittivity along that normal is 21.4.", "In a film that its substrate holds in the plane, the transverse coefficient e₃₁,f, which is the charge on its faces for a stretch in the plane, is up to 0.17 C/m² in size, with the film's normal along (x, y, z) = (0.00, 0.59, 0.80). With that normal, e₃₁,f is −0.17 C/m² for a stretch along (x, y, z) = (0.00, 0.80, −0.59), against +0.04 for one across that. Of the −0.17, 0.00 comes from the electrons with the atoms held, and −0.17 from the atoms' shifts, to which the vibration at 97 cm⁻¹ (62% In, 28% Br and 11% S, by kinetic energy) gives −0.12. The harvesting figure e₃₁,f²/ε is up to 0.16 GPa, with the normal along (x, y, z) = (0.00, 0.58, 0.82), where the film's relative permittivity is 20.3.", "In size, the largest longitudinal d is 6.6 pC/N, along c. The largest voltage coefficient g of a plate with electrodes on its faces, which is d over the free crystal's permittivity, both along its normal, is 39.2 mV m/N, along c. The largest shear coefficient of any cut is 6.1 pC/N in size, with the field along (x, y, z) = (0.61, 0.00, 0.79), and the shear in a plane that contains the field. The hydrostatic coefficient, which is the polarisation that an equal pressure on all sides gives, is 7.6 pC/N in size. For a field along the polar axis, in whichever sense gives the larger result, the least of the three principal strain coefficients is −1.7 pC/N.", "The lowest vibration at Γ, at 19 cm⁻¹, is too near zero to tell whether the crystal would distort."]}, "run_times": {"this_property": ["r²SCAN DFPT Γ-point phonons, permittivity and Born charges with their ground state (22 atoms, 42 k-points, further k-points of its own for the field's response): 4.8 min on 16 vCPUs (Intel Xeon).", "r²SCAN DFPT Γ-point phonons with their ground state (22 atoms, 180 k-points): 9.9 min on 16 vCPUs (Intel Xeon).", "r²SCAN single point with Berry-phase polarisation, 7 runs (22 atoms, 108 k-points): 23 to 51 s each on 16 vCPUs (Intel Xeon), summing to 4.2 min.", "Together these used 5.1 vCPU-hours."]}}